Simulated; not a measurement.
{"material": "amorphous SiO₂/largely crystalline HfO₂ with an oxide layer of 75% Y and 25% Gd", "family": "dipole layers between amorphous silica and largely crystalline hafnia", "design": {"dopant": "Y", "codopant": "Gd", "share": 25}, "added_cations_1e14_per_cm2": {"Gd": 1.81, "Y": 5.44}, "method": "Learned potentials made this structure. NEP89 quenched the two films, and PET-MAD relaxed them, and then, with every mass set to 25 u, melted the middle of the stack at 5000 K, held it at 3200 K for 4.5 ps, cooled it to 1400 K in 9 ps and then to 100 K, and relaxed it. r²SCAN in VASP at 420 eV (PAW, Γ point, dipole correction) then relaxed it for up to 12 steps, towards 0.12 eV/Å. Atoms tagged 0 stayed where the potentials put them, and those tagged 2 moved as one body. A threshold shift is the vacuum step of a blank, which is the same stack with a layer of HfO₂, less this stack's. The learned potential is poor for open 4f shells, so it melted Y in place of Gd, and only the DFT relaxation tells the two apart. There Gd is trivalent, with its 4f electrons held in the core, so their levels are left out of the gap. Our DFT code has no PAW file of Eu, Gd or Yb with 4f in the core, so VASP calculated these cells. The undoped ones are our DFT code's.", "check_against_measurements": "This method missed its check: for six elements, differences between mean shifts were 0.32 V off, where 0.25 was allowed and predicting no change gives 0.44. That supports a large change's direction, and not its size. The other quantities are unchecked. Measured with Gd alone, in other stacks: about −0.35 V from a cap of unknown dose, though +0.11 V without the gate's silicon overlayer (Caraveo-Frescas et al., Applied Physics Letters, 2012). Measured with Y alone, in other stacks: −0.14 V for 0.1 nm of its oxide, and −0.22 V for 0.7 nm (Zheng et al., IEEE Transactions on Electron Devices, 2022).", "limits": "There is no silicon channel, gate metal or fixed charge, and the layer was put at the interface by hand. The potentials have no explicit long-range electrostatics. PET-MAD's energies favour large dipoles more than r²SCAN's do, so it probably exaggerates differences between layers. The slab's free faces can set its gap. The melt's height is fixed by an assumed volume for each oxide, which the added thickness mostly repeats.", "note": "This is one small glass. Its step scatters from glass to glass by 0.6 to 1.2 V, depending on the layer, so only the mean of many is a prediction. A state's shares are of its weight inside VASP's PAW spheres, and another division would give other shares.", "zero_of_the_shifts": "The blank only adds HfO₂ to HfO₂, which should shift nothing, yet its vacuum step lies 0.26 ± 0.05 V from that of the stack with no layer, for an unknown cause. So the zero of these shifts is unsure by about that much, and those from the blank were mostly more negative than the measured ones.", "threshold_shift_of_all_cells_V": {"mean": -0.417, "standard_error": 0.066, "cells": 128, "mean_from_the_stack_with_no_layer": -0.152}, "r2SCAN": {"vacuum_step_hafnia_less_silica_eV": -0.331, "slab_gap_eV": 4.404, "highest_filled_state_shares": {"Si": 0.0, "O": 0.91, "Hf": 0.08, "Y": 0.01, "Gd": 0.0}, "lowest_empty_state_shares": {"Si": 0.1, "O": 0.28, "Hf": 0.47, "Y": 0.12, "Gd": 0.04}, "threshold_shift_V": -1.196, "largest_force_left_eV_per_angstrom": 0.292, "dopants": {"Gd": {"effective_coordination_number": 5.27, "oxygen_bond_angstrom": 2.266, "share_of_its_oxygens_on_Si": 0.7, "share_of_its_oxygens_on_Hf": 0.3}, "Y": {"effective_coordination_number": 4.65, "oxygen_bond_angstrom": 2.238, "share_of_its_oxygens_on_Si": 0.38, "share_of_its_oxygens_on_Hf": 0.62}}, "Si_O_Si_bridges": 42, "oxygens_on_one_Si": 12, "O_O_bonds": 0}, "structure_from_the_learned_potentials": {"cell_angstrom": [10.5, 10.5, 30.0], "elements": "Si Si O O Si O Si O Si Si O O O O O O Si O O Si O O Si O O O O O Si O O O O Si O O Si Si O O Si O Si Si O O Si Si O O O O O O Si O O O O O O O Si O O Si O Si Si O O Si O O O Hf Hf O Hf Hf O Hf Hf O O O O O O Hf O O O O O O O O O Hf Hf O O O Hf Hf O O O Hf O O O O Hf O Hf O O Hf Hf O Hf Hf Hf Hf O O O O O Hf O Hf O O O O O Hf O O O Hf Y Y Gd Y O Gd O O Y O O Y O O O O O O Y O", "tags": "10101111000111100010000110110000000110011110001110101001110001100001000111221222111212212211122122212112111212222121112212112121112222112121112211111111111111111111", "positions_angstrom": [[10.347, 3.962, 12.173], [3.743, 7.962, 6.532], [1.91, 4.521, 15.483], [6.683, 7.696, 8.427], [9.463, 6.694, 12.299], [1.267, 7.801, 9.879], [8.825, 9.266, 13.469], [2.753, 5.652, 9.603], [7.82, 4.75, 7.585], [2.595, 2.684, 7.861], [5.491, 1.182, 6.698], [3.102, 2.269, 12.717], [4.837, 8.328, 12.578], [4.99, 9.573, 17.264], [6.033, 9.61, 10.594], [7.615, 5.301, 9.103], [2.109, 6.927, 8.841], [10.08, 1.79, 8.698], [6.3, 6.937, 10.868], [6.416, 6.373, 9.311], [4.412, 10.348, 8.66], [3.906, 3.559, 8.18], [4.159, 0.345, 7.124], [7.449, 8.898, 12.644], [9.962, 8.055, 13.128], [9.396, 4.462, 7.421], [3.198, 8.654, 14.481], [4.465, 1.1, 11.031], [6.806, 7.455, 6.815], [1.114, 6.364, 7.709], [6.284, 1.548, 9.195], [2.072, 2.208, 9.297], [2.573, 7.153, 5.68], [4.028, 4.717, 9.301], [5.128, 5.672, 8.648], [9.467, 0.136, 12.943], [10.19, 8.194, 9.913], [6.64, 1.864, 7.629], [7.368, 5.939, 6.559], [4.44, 4.827, 16.333], [3.166, 5.529, 15.677], [0.369, 3.78, 10.588], [0.219, 0.012, 11.885], [9.496, 8.738, 6.887], [3.752, 9.564, 6.232], [1.523, 3.654, 7.188], [4.354, 2.627, 11.775], [0.566, 2.331, 9.898], [4.358, 3.911, 10.7], [0.493, 5.216, 5.492], [8.076, 6.366, 13.017], [6.892, 3.44, 7.352], [0.119, 5.598, 12.463], [9.544, 8.254, 8.448], [1.056, 6.641, 6.117], [9.307, 7.124, 10.744], [10.137, 9.59, 10.676], [0.457, 1.401, 11.178], [3.296, 7.754, 8.096], [2.926, 1.389, 6.971], [8.011, 1.134, 7.232], [1.528, 10.049, 12.669], [4.394, 7.625, 14.126], [10.473, 7.84, 5.935], [5.292, 7.533, 6.199], [9.605, 1.288, 7.204], [10.063, 10.273, 6.822], [5.347, 0.392, 9.863], [0.107, 3.94, 6.484], [7.954, 8.522, 6.345], [10.096, 2.412, 6.095], [6.221, 8.407, 11.672], [9.928, 6.234, 15.733], [5.373, 7.504, 18.887], [1.856, 4.061, 22.691], [8.576, 0.56, 24.073], [6.32, 4.217, 16.586], [4.574, 7.566, 22.498], [3.329, 0.562, 24.082], [5.99, 2.312, 22.972], [0.872, 9.216, 16.559], [6.471, 9.368, 18.837], [4.388, 1.026, 16.936], [9.826, 4.064, 22.487], [3.397, 5.487, 20.133], [9.825, 0.563, 22.491], [4.625, 2.316, 24.449], [2.561, 8.108, 19.575], [4.575, 0.566, 22.495], [0.742, 5.812, 22.973], [5.881, 5.818, 20.886], [2.544, 6.83, 16.452], [0.641, 2.235, 20.788], [9.824, 7.564, 22.488], [1.855, 7.564, 22.693], [3.114, 0.351, 18.752], [9.873, 2.315, 24.447], [7.433, 9.313, 24.497], [7.432, 5.808, 24.502], [9.93, 0.181, 16.619], [5.99, 9.312, 22.975], [0.168, 0.724, 18.511], [7.915, 0.077, 19.829], [2.182, 2.313, 24.508], [7.455, 1.962, 18.442], [4.425, 0.817, 20.369], [0.127, 1.834, 15.87], [2.183, 9.313, 24.507], [0.229, 9.429, 20.835], [3.327, 7.562, 24.084], [7.104, 0.562, 22.681], [4.575, 4.07, 22.497], [1.855, 0.562, 22.694], [5.683, 0.912, 18.818], [0.742, 2.312, 22.976], [8.7, 2.55, 19.935], [1.775, 2.07, 18.75], [8.795, 5.515, 19.744], [9.874, 9.309, 24.447], [8.579, 7.559, 24.074], [4.723, 4.068, 20.348], [7.432, 2.31, 24.496], [9.71, 0.636, 20.377], [4.086, 7.282, 20.419], [0.741, 9.312, 22.976], [7.006, 6.146, 19.129], [7.105, 4.062, 22.682], [5.385, 9.426, 20.63], [6.08, 4.148, 18.805], [3.692, 0.837, 15.063], [7.102, 7.56, 22.689], [3.327, 4.062, 24.084], [9.874, 5.81, 24.444], [8.578, 4.06, 24.072], [0.606, 5.741, 20.893], [7.975, 7.979, 19.17], [4.624, 5.813, 24.459], [7.167, 4.688, 14.872], [2.182, 5.813, 24.504], [10.092, 4.067, 20.26], [8.255, 3.378, 17.225], [3.31, 2.577, 20.027], [4.626, 9.315, 24.453], [5.988, 5.81, 22.98], [2.936, 8.707, 17.606], [10.173, 4.123, 16.394], [2.049, 2.475, 14.715], [10.008, 7.481, 20.238], [5.722, 2.291, 20.931], [3.548, 10.43, 13.11], [7.136, 6.029, 17.168], [0.517, 3.216, 13.406], [0.933, 7.653, 15.059], [5.927, 2.24, 16.722], [5.662, 2.802, 12.644], [6.996, 4.433, 12.763], [0.557, 3.749, 18.475], [8.823, 9.198, 15.083], [2.754, 2.298, 17.06], [3.65, 6.142, 14.172], [8.077, 0.375, 17.341], [8.766, 3.699, 12.093], [7.789, 6.865, 15.273], [5.782, 7.57, 14.876]]}, "structure_after_r2SCAN": {"cell_angstrom": [10.5, 10.5, 30.0], "elements": "Si Si O O Si O Si O Si Si O O O O O O Si O O Si O O Si O O O O O Si O O O O Si O O Si Si O O Si O Si Si O O Si Si O O O O O O Si O O O O O O O Si O O Si O Si Si O O Si O O O Hf Hf O Hf Hf O Hf Hf O O O O O O Hf O O O O O O O O O Hf Hf O O O Hf Hf O O O Hf O O O O Hf O Hf O O Hf Hf O Hf Hf Hf Hf O O O O O Hf O Hf O O O O O Hf O O O Hf Y Y Gd Y O Gd O O Y O O Y O O O O O O Y O", "tags": "10101111000111100010000110110000000110011110001110101001110001100001000111221222111212212211122122212112111212222121112212112121112222112121112211111111111111111111", "positions_angstrom": [[10.167, 4.004, 12.074], [3.743, 7.962, 6.532], [1.658, 4.522, 15.261], [6.683, 7.696, 8.427], [9.316, 6.707, 12.232], [1.254, 7.794, 9.881], [8.637, 9.282, 13.41], [2.751, 5.649, 9.6], [7.82, 4.75, 7.585], [2.595, 2.684, 7.861], [5.491, 1.182, 6.698], [2.912, 2.316, 12.545], [4.63, 8.297, 12.403], [4.85, 9.622, 16.992], [6.004, 9.612, 10.56], [7.615, 5.301, 9.103], [2.109, 6.927, 8.841], [10.08, 1.79, 8.698], [6.226, 6.927, 10.844], [6.416, 6.373, 9.311], [4.412, 10.348, 8.66], [3.906, 3.559, 8.18], [4.159, 0.345, 7.124], [7.253, 8.871, 12.649], [9.781, 8.076, 13.07], [9.396, 4.462, 7.421], [3.099, 8.638, 14.398], [4.445, 1.129, 11.003], [6.806, 7.455, 6.815], [1.114, 6.364, 7.709], [6.284, 1.548, 9.195], [2.072, 2.208, 9.297], [2.573, 7.153, 5.68], [4.028, 4.717, 9.301], [5.128, 5.672, 8.648], [9.227, 0.158, 12.836], [10.176, 8.199, 9.91], [6.64, 1.864, 7.629], [7.368, 5.939, 6.559], [4.297, 4.67, 15.834], [2.971, 5.449, 15.411], [0.362, 3.798, 10.561], [0.06, 0.052, 11.892], [9.496, 8.738, 6.887], [3.752, 9.564, 6.232], [1.523, 3.654, 7.188], [4.272, 2.642, 11.763], [0.56, 2.34, 9.896], [4.411, 3.934, 10.699], [0.493, 5.216, 5.492], [7.922, 6.351, 12.897], [6.892, 3.44, 7.352], [-0.017, 5.625, 12.408], [9.544, 8.254, 8.448], [1.056, 6.641, 6.117], [9.231, 7.141, 10.679], [10.12, 9.597, 10.657], [0.379, 1.417, 11.17], [3.296, 7.754, 8.096], [2.926, 1.389, 6.971], [8.011, 1.134, 7.232], [1.308, 10.121, 12.784], [4.182, 7.537, 13.914], [10.473, 7.84, 5.935], [5.292, 7.533, 6.199], [9.605, 1.288, 7.204], [10.063, 10.273, 6.822], [5.334, 0.407, 9.862], [0.107, 3.94, 6.484], [7.954, 8.522, 6.345], [10.096, 2.412, 6.095], [6.083, 8.388, 11.624], [9.747, 6.232, 15.566], [5.091, 7.548, 18.618], [1.537, 4.103, 22.396], [8.257, 0.602, 23.777], [6.166, 4.181, 16.362], [4.255, 7.608, 22.202], [3.01, 0.604, 23.787], [5.671, 2.353, 22.677], [0.715, 9.145, 16.32], [6.226, 9.382, 18.604], [4.194, 1.07, 16.762], [9.508, 4.106, 22.191], [3.115, 5.53, 19.812], [9.506, 0.605, 22.195], [4.306, 2.357, 24.153], [2.335, 8.184, 19.293], [4.256, 0.608, 22.199], [0.424, 5.854, 22.677], [5.577, 5.849, 20.608], [2.475, 6.743, 16.283], [0.376, 2.272, 20.505], [9.505, 7.605, 22.192], [1.536, 7.606, 22.397], [2.899, 0.372, 18.472], [9.554, 2.356, 24.151], [7.114, 9.355, 24.201], [7.114, 5.85, 24.206], [9.756, 0.097, 16.443], [5.671, 9.354, 22.679], [-0.036, 0.688, 18.288], [7.684, 0.075, 19.569], [1.863, 2.354, 24.212], [7.235, 1.913, 18.219], [4.155, 0.848, 20.105], [-0.087, 1.738, 15.683], [1.864, 9.355, 24.212], [-0.042, 9.444, 20.575], [3.008, 7.604, 23.789], [6.786, 0.604, 22.386], [4.256, 4.111, 22.202], [1.536, 0.604, 22.399], [5.45, 0.919, 18.591], [0.423, 2.354, 22.681], [8.447, 2.537, 19.706], [1.505, 2.096, 18.481], [8.476, 5.516, 19.484], [9.555, 9.35, 24.152], [8.26, 7.6, 23.778], [4.411, 4.105, 20.065], [7.113, 2.352, 24.2], [9.472, 0.661, 20.121], [3.804, 7.311, 20.145], [0.422, 9.353, 22.68], [6.702, 6.161, 18.876], [6.786, 4.104, 22.387], [5.131, 9.461, 20.382], [5.745, 4.224, 18.512], [3.511, 0.827, 14.904], [6.783, 7.602, 22.393], [3.008, 4.104, 23.788], [9.555, 5.851, 24.148], [8.259, 4.101, 23.776], [0.297, 5.762, 20.599], [7.703, 7.979, 18.856], [4.306, 5.855, 24.163], [7.284, 4.578, 14.752], [1.863, 5.855, 24.208], [9.8, 4.089, 19.952], [8.026, 3.372, 17.078], [3.037, 2.598, 19.741], [4.308, 9.356, 24.158], [5.669, 5.852, 22.684], [2.825, 8.698, 17.318], [9.818, 4.056, 16.016], [1.828, 2.423, 14.571], [9.714, 7.502, 19.946], [5.421, 2.342, 20.648], [3.408, 10.405, 13.001], [6.857, 6.03, 16.925], [0.155, 3.241, 13.379], [0.834, 7.524, 14.894], [5.762, 2.223, 16.514], [5.509, 2.77, 12.747], [6.874, 4.4, 12.673], [0.258, 3.709, 18.176], [8.595, 9.206, 15.01], [2.563, 2.344, 16.84], [3.283, 6.145, 13.881], [7.898, 0.366, 17.106], [8.604, 3.774, 11.798], [7.652, 6.873, 15.137], [5.589, 7.295, 14.581]]}, "run_times": ["melt and quench of 2 cells with the learned potential PET-MAD, 64 runs (164 atoms): 2,762 to 4,802 s each on 4 vCPUs (AMD EPYC, Intel Xeon).", "r²SCAN relaxation in VASP, 128 runs (164 atoms): 996 to 7,577 s each on 16 vCPUs (AMD EPYC, Intel Xeon).", "HSE06 single point in VASP, 4 runs (164 atoms): 1,537 to 2,194 s each on 16 vCPUs (AMD EPYC, Intel Xeon)."]}